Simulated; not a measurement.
{"formula": "LaYO3", "space_group": "Ibca", "property": "surface energy and band edges", "of": {"face": "(1 1 1)", "termination": "2 O, with O at 0.13 Å beneath it as cut"}, "method": {"name": "r²SCAN on a slab, with HSE06 for the band edges that are marked so", "program": "dft", "known_error": "In our tests on ten faces, ionisation energies were on average 0.4 eV off in HSE06 and 0.8 in r²SCAN, and up to 1.1 and 1.7 too low (MgO), and seven faces' affinities 0.3 and 0.4 eV off on average, and up to 0.9 and 1.2; the surface energy is untested."}, "notes": ["The band edges are the crystal's own, and leave out the face's states in the gap.", "The cut breaks 5.7 La–O (2.37 to 2.49 Å) and 5.7 Y–O (2.25 to 2.41 Å) bonds per nm², for the two new faces together.", "The slab is bare and stoichiometric. A learned potential (PET-OMat) chose its cut and starting positions, from which r²SCAN relaxed it, with its middle held. A reconstruction may have been missed.", "The remaining notes are on the crystal's structure and ground state.", "The gap in r²SCAN is typically 20 to 30% too narrow, by our tests."], "caution": "The crystal's structure or ground state is in some doubt; see the notes after the results.", "structure": {"cell": {"a": 10.971, "b": 10.992, "c": 11.023}, "sites": [["La", "8a", 0, 0, 0], ["La", "8d", 0.25, 0.2236, 0], ["Y", "8c", 0.2182, 0, 0.25], ["Y", "8e", 0, 0.25, 0.2779], ["O", "16f", 0.098, 0.142, 0.1342], ["O", "16f", 0.1308, 0.1037, 0.8497], ["O", "16f", 0.1404, 0.1262, 0.3907]], "relaxed_in": "r²SCAN", "starting_structure": "an ordered model of a disordered alloy, made by putting other elements into a structure from the Materials Project or the Crystallography Open Database and relaxing it with the learned potential PET-OMat", "slab": {"atoms": 240, "thickness_A": 19.0, "surface_cell": {"a": 15.53, "b": 15.55, "gamma": 60.1}}}, "values": {"surface_energy_J_per_m2": 0.84, "ionisation_energy_eV": 5.52, "electron_affinity_eV": 1.29, "ionisation_energy_hse06_eV": 6.21, "electron_affinity_hse06_eV": 0.98, "gap_at_face_eV": 3.32, "filled_surface_states_above_valence_top_eV": 0.43, "empty_surface_states_below_conduction_bottom_eV": 0.48, "tensile_surface_stress_averaged_over_directions_N_per_m": 0.7, "outer_atoms_move_out_from_slab_middle_A": {"O": -0.15}}, "ground_state": {"method": "r²SCAN", "program": "dft", "energy_above_hull_meV_per_atom": 32, "magnetic_order": "none"}, "notes_on_the_results": {"notes": ["The remaining notes are on the crystal's structure and ground state.", "Another structure of this formula, one from the Materials Project in space group Pnma, lies 16 meV per atom below the crystal."]}, "run_times": {"this_property": ["The learned potential PET-OMat, first guess at the structure, which DFT may not use (40 atoms): 9 s on 4 vCPUs (AMD EPYC).", "The learned potential PET-OMat, screening and relaxations of candidate slabs, 4 runs: from 74 s (at most 128 atoms, 1 face) to 9.6 min (at most 128 atoms, 12 faces) on 16 vCPUs, summing to 14 min.", "r²SCAN relaxation in a fixed cell, 6 runs (4 k-points, cell with vacuum): from 61 s (80 atoms, 5 steps) to 7.0 min (240 atoms, 6 steps) on 16 vCPUs (AMD EPYC), summing to 16 min.", "r²SCAN single point, 14 runs: from 15 s (40 atoms, 32 k-points) to 5.6 min (240 atoms, 4 k-points, cell with vacuum) on 16 vCPUs (AMD EPYC), summing to 23 min.", "r²SCAN single point with band energies, 3 runs (bands at 14 k-points, cell with vacuum): from 4.4 min (120 atoms, 9 k-points) to 11 min (240 atoms, 4 k-points) on 16 vCPUs (AMD EPYC), summing to 20 min.", "r²SCAN single point with band energies, 2 runs (40 atoms, bands at 1 k-point): 18 s (2×2×2 k-mesh) and 20 s (16 k-points) on 4 vCPUs (AMD EPYC).", "HSE06 single point (40 atoms, 2×2×2 k-mesh): 27 s on 16 vCPUs (AMD EPYC).", "HSE06 single point, 3 runs (cell with vacuum): from 22 min (160 atoms, 1 k-point) to 52 min (80 atoms, 4 k-points) on 32 vCPUs (AMD EPYC), summing to 2.0 h.", "Together these used 84 vCPU-hours.", "These runs were for 3 cuts of its faces together."]}}